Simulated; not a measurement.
{"formula": "C14H20N2NaO2P", "space_group": "Cc", "property": "orbital make-up of the electronic states", "method": {"name": "r²SCAN+rVV10, with Löwdin's projections of the states", "program": "our DFT code", "known_error": "In our tests on 61 crystals, our DFT code and VASP agreed within 0.05 eV on a centre and 1 point on a share nine times in ten, but another choice of orbitals often changes a share by 10 to 60% of itself, and typically moves a centre by 0.1 eV, or by 0.3 for an early metal's d and 0.7 for a metal's p."}, "notes": ["Our DFT code projects the states on free atoms' orbitals, made orthogonal by Löwdin's method, and our own script averages over energy, so counts and shares are approximate.", "A shell's centre is the mean energy of the middle 80% of its filled states, over all its element's atoms, and its marks are the means around their 10% and 90% points. Its count includes its share of the bonds, so a formally empty shell has one too.", "What a shell has below the lowest energy that is counted, as in the 2s bands of N, O and F, is left out, so its count can be short.", "Energies are from the valence-band top, and states are counted down to −12 eV. A shell may have gaps between its marks, so its centre is a mean and needn't be a level. Weight in a distant band can pull a mark far out, and the centre too.", "The shares of the highest filled and the lowest empty state are means over any states that are degenerate with them. Those within 0.3 eV can differ, since a flatter band nearby can outweigh that state.", "The rest of the states lies in shells that aren't named, such as most elements' outer s, or in no orbital, as between the atoms. Most metals' empty p shells aren't projected on, so their neighbours' counts and shares take in part of that weight.", "The remaining notes are on the crystal's structure and ground state.", "The gap in r²SCAN+rVV10 is typically 20 to 30% too narrow, by our tests."], "structure": {"cell": {"a": 14.89, "b": 8.297, "c": 12.319, "beta": 95.03}, "sites": [["Na", "4a", 0.0089, 0.1687, -0.001], ["C", "4a", 0.0144, 0.3733, 0.3358], ["C", "4a", 0.0586, 0.4421, 0.5199], ["C", "4a", 0.0513, 0.297, 0.4436], ["C", "4a", 0.1833, 0.2361, 0.1635], ["C", "4a", 0.2354, 0.0766, 0.0235], ["C", "4a", 0.2291, 0.2971, 0.6991], ["C", "4a", 0.2266, 0.3535, 0.8065], ["C", "4a", 0.2668, 0.1456, 0.2086], ["C", "4a", 0.3147, 0.1156, 0.1055], ["C", "4a", 0.3012, 0.3315, 0.6395], ["C", "4a", 0.2963, 0.4447, 0.8563], ["C", "4a", 0.3724, 0.4257, 0.6873], ["C", "4a", 0.37, 0.4829, 0.7971], ["C", "4a", 0.449, -0.0045, 0.3747], ["P", "4a", 0.0098, 0.0789, 0.7311], ["O", "4a", 0.1615, 0.1743, 0.0542], ["O", "4a", 0.4923, 0.0575, 0.4754], ["N", "4a", 0.4484, 0.5297, 0.1405], ["N", "4a", 0.444, 0.4276, 0.3319], ["H", "4a", 0.0444, 0.4129, 0.6033], ["H", "4a", 0.0033, 0.2086, 0.4702], ["H", "4a", 0.0682, 0.435, 0.2973], ["H", "4a", 0.125, 0.4989, 0.5218], ["H", "4a", 0.1162, 0.2374, 0.4387], ["H", "4a", 0.1251, 0.216, 0.2098], ["H", "4a", 0.1733, 0.2251, 0.6637], ["H", "4a", 0.2164, 0.0507, 0.5282], ["H", "4a", 0.1691, 0.3236, 0.8511], ["H", "4a", 0.1964, 0.3657, 0.1586], ["H", "4a", 0.2466, 0.1061, 0.9394], ["H", "4a", 0.2484, 0.0308, 0.2443], ["H", "4a", 0.3035, 0.2867, 0.5569], ["H", "4a", 0.3066, 0.2161, 0.2699], ["H", "4a", 0.2951, 0.5142, 0.4398], ["H", "4a", 0.3489, 0.2253, 0.0816], ["H", "4a", 0.3637, 0.0177, 0.1136], ["H", "4a", 0.385, 0.062, 0.8903], ["H", "4a", 0.4356, 0.0974, 0.3198], ["H", "4a", 0.4818, 0.2131, 0.7785]], "relaxed_in": "r²SCAN+rVV10", "starting_structure": "a measured one from the Crystallography Open Database"}, "values": {"filled_shells": {"C 2p": {"electrons_per_atom": 2.9, "centre_eV": -4.89, "lower_mark_eV": -8.9, "upper_mark_eV": -1.7}, "P 3p": {"electrons_per_atom": 2.5, "centre_eV": -2.15, "lower_mark_eV": -6.6, "upper_mark_eV": 0.0}, "O 2p": {"electrons_per_atom": 4.4, "centre_eV": -3.87, "lower_mark_eV": -8.1, "upper_mark_eV": -0.9}, "N 2p": {"electrons_per_atom": 3.9, "centre_eV": -3.05, "lower_mark_eV": -8.0, "upper_mark_eV": -0.6}, "H 1s": {"electrons_per_atom": 0.7, "centre_eV": -5.48, "lower_mark_eV": -9.9, "upper_mark_eV": -2.3}}, "shares_within_0.3_eV_of_the_valence_band_top_percent": {"C 2p": 62, "N 2p": 20, "P 3p": 16, "O 2p": 1, "the rest": 1}, "shares_within_0.3_eV_of_the_conduction_band_bottom_percent": {"P 3p": 35, "C 2p": 35, "N 2p": 21, "H 1s": 2, "the rest": 7}, "shares_of_the_highest_filled_state_percent": {"C 2p": 61, "P 3p": 30, "N 2p": 6, "O 2p": 1, "the rest": 1}, "shares_of_the_lowest_empty_state_percent": {"C 2p": 36, "P 3p": 34, "N 2p": 19, "H 1s": 2, "the rest": 8}}, "ground_state": {"method": "r²SCAN+rVV10", "program": "our DFT code", "energy_above_hull_meV_per_atom": 213, "magnetic_order": "none"}, "notes_on_the_results": {"notes": ["The remaining notes are on the crystal's structure and ground state.", "Its volume ends 8% smaller than in the measured structure from which it began. The calculation leaves out thermal and zero-point expansion."]}, "run_times": {"this_property": ["Our DFT code, r²SCAN+rVV10 single point with density of states (80 atoms, 48 k-points, 320-point k-mesh for the density of states): 8.2 min on 16 vCPUs (AMD EPYC)."]}}